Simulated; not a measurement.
{"formula": "PbSe", "space_group": "Fm-3m", "property": "a dopant's or impurity's charge states, levels and formation energy", "of": {"defect": "Gd on Pb's site"}, "series": ["Guests on Pb's site in PbSe (Fm-3m)", "Gd on Pb's site in different crystals"], "results": {"r²SCAN+rVV10": {"method": {"name": "r²SCAN+rVV10 supercell at one k-point, searched from several starting structures in PBEsol, corrected for its size, and set against HSE06's band edges, with the energies of the states that are stable or nearly so from a larger supercell of 128 atoms at four k-points, with the 4f electrons of Gd held in the core, as many as Gd³⁺ has", "program": "VASP 6.6.1 for the supercells and the alignment of the band edges, and our DFT code for the host's permittivities, gap in HSE06 and competing phases, with our own scripts for the search, the relaxations and the size correction", "known_error": "As it's run here, 16 levels of single donors were 0.12 eV from measured ones on average, or 39% of their mean depth. It gave no value for 4 more, which may be the harder ones. For impurities of all sorts it missed our pass mark in Ge, since it lacked over a fifth of the levels and it often mistook the change from one guest to another: 29 levels were 24% of the gap off on average, and mostly too high. The tests of the method as it's run here weren't blind: the calculation, and our rules for which values count, were refined after results on those cases had been seen, though nothing was fitted to them. With earlier builds and no larger supercell, a blind test missed our pass mark on 20 donors, whose depths were 0.15 eV from measured ones on average (75% of the mean depth). Any level at which the 4f shell of Gd gains or loses an electron is missing, and so is any charge that needs one. Formation energies were checked only for 8 interstitial 3d metals in Si, and were 0.43 eV (16%) from measured ones on average, and mostly too low.", "formation_energies": "They are VASP's, all raised by 0.04 eV, which is our DFT code's difference from it on single points at a charge of +1, each with its own elements. That is because VASP's PAW files here are lighter."}, "values": {"host_band_gap_in_HSE06_eV": 0.72, "stable_charges": [1, 0], "further_charges_may_be_stable": true, "transition_levels": [{"charges": "+1/0", "rests_on": "a hydrogen-like model with r²SCAN's band mass", "above_valence_band_eV": 0.72, "below_conduction_band_eV": 0.0, "kind": "shallow donor"}], "formation_energy_with_fermi_level_at_valence_band_top_eV": {"+1": -4.12, "0": -3.4}, "formation_energy_with_fermi_level_in_mid_gap_eV": -3.76, "growth_for_these_energies": {"chemical_potentials_from_elements_at_0_K_eV": {"Gd": 0.0, "Pb": 0.0}}}, "bader_charges": {"method": "Bader's partition of r²SCAN+rVV10's density in our DFT code, on VASP's structures and spins, in units of e. They are usually much smaller than formal charges.", "by_the_cell's_charge": {"+1": {"guest": 1.86, "atom_that_it_replaces": 0.96, "nearest_neighbours": [{"element": "Se", "count": 6, "mean_charge": -1.04, "in_the_perfect_crystal": -0.96}]}}}, "second_code": {"method": "Our DFT code repeated the stable states in r²SCAN+rVV10 as single points on VASP's structures and spins, with its own PAW files and its own energies of the elements. It then searched each for a lower electronic state, with the spin free and the atoms held. The structures, the band edges, any change in a larger supercell and any hydrogen-like estimate are taken from the first calculation, so those aren't checked.", "formation_energy_from_the_elements_in_mid_gap": {"VASP_eV": -3.8, "dft_eV": -3.76, "difference_as_percent": 0.9}, "search_by_charge": {"+1": "It found no state more than 0.05 eV lower."}}}, "HSE06": {"method": {"name": "HSE06 supercell at one k-point, with the atoms relaxed from where r²SCAN+rVV10 left them after a search in PBEsol, and corrected for its size, with r²SCAN+rVV10's changes of energy in a larger supercell of 128 atoms at four k-points, with the 4f electrons of Gd held in the core, as many as Gd³⁺ has", "program": "Our DFT code, after the semilocal runs in VASP 6.6.1, with our own scripts for the search, the relaxations and the size correction", "known_error": "As it's run here, 19 levels of single donors were 0.10 eV from measured ones on average, or 32% of their mean depth. It gave no value for 1 more, which may be the harder ones. For impurities of all sorts it missed our pass mark in Ge, since it lacked over a fifth of the levels and it often mistook the change from one guest to another: 30 levels were 24% of the gap off on average, and mostly too high. The tests of the method as it's run here weren't blind: the calculation, and our rules for which values count, were refined after results on those cases had been seen, though nothing was fitted to them. With an earlier build of VASP, no larger supercell and the atoms held, a blind test missed our pass mark on 20 donors, whose depths were 0.13 eV from measured ones on average (59% of the mean depth). Any level at which the 4f shell of Gd gains or loses an electron is missing, and so is any charge that needs one."}, "values": {"host_band_gap_eV": 0.72, "stable_charges": [1, 0], "further_charges_may_be_stable": true, "transition_levels": [{"charges": "+1/0", "rests_on": "a hydrogen-like model with r²SCAN's band mass", "above_valence_band_eV": 0.72, "below_conduction_band_eV": 0.0, "kind": "shallow donor"}]}}, "DD-RSH-CAM": {"method": {"name": "DD-RSH-CAM supercell at one k-point, with the atoms relaxed from where r²SCAN+rVV10 left them after a search in PBEsol, and corrected for its size, with r²SCAN+rVV10's changes of energy in a larger supercell of 128 atoms at four k-points, with the 4f electrons of Gd held in the core, as many as Gd³⁺ has", "program": "Our DFT code, after the semilocal runs in VASP 6.6.1, with our own scripts for the search, the relaxations and the size correction", "known_error": "As it's run here, 20 levels of single donors were 0.15 eV from measured ones on average, or 50% of their mean depth, and mostly too deep. For impurities of all sorts it missed our pass mark in Ge, since it lacked over a fifth of the levels and it often mistook the change from one guest to another: 30 levels were 23% of the gap off on average, and mostly too high. The tests of the method as it's run here weren't blind: the calculation, and our rules for which values count, were refined after results on those cases had been seen, though nothing was fitted to them. With an earlier build of VASP, no larger supercell and the atoms held, a blind test missed our pass mark on 17 donors, whose depths were 0.19 eV from measured ones on average (79% of the mean depth). Any level at which the 4f shell of Gd gains or loses an electron is missing, and so is any charge that needs one."}, "values": {"host_band_gap_eV": 0.54, "stable_charges": [1, 0], "further_charges_may_be_stable": true, "transition_levels": [{"charges": "+1/0", "rests_on": "a hydrogen-like model with r²SCAN's band mass", "above_valence_band_eV": 0.54, "below_conduction_band_eV": 0.0, "kind": "shallow donor"}]}}}, "agreement": "The functionals r²SCAN+rVV10, HSE06 and DD-RSH-CAM agree that this defect can turn positive (a donor level), and that it is stable at a charge of +1 and 0. A level counts here however deep it is, and needn't dope the crystal. Further charges may be stable in each. The one level that can be compared is (+1/0): r²SCAN+rVV10, HSE06 and DD-RSH-CAM make it shallow by the same hydrogen-like model, and differ by under 1% of the gap. These results aren't independent: the hybrids start from r²SCAN+rVV10's structures and spins, or from each other's, and try no other charge, and r²SCAN+rVV10 takes HSE06's band edges.", "formation_energy_from_the_elements_in_mid_gap": {"about": "The guest comes from its element at 0 K, and any atom that it replaces returns to its own, so no compound limits their chemical potentials. The Fermi level is in the middle of HSE06's gap, and each method has its own lowest charge there. The elements have r²SCAN's structures and magnetic orders in each method, but for weak moments and moves worth under 0.05 eV, and any change that r²SCAN found in a larger supercell is added in each. Unless it's noted otherwise, the r²SCAN and rev-vdW-DF2 values are VASP's, shifted by our DFT code's difference from it on single points in r²SCAN. The HSE06 value comes from the same code and supercells as its levels, with no dispersion forces. The rev-vdW-DF2 value comes from single points in VASP on r²SCAN's structures and spins, at each charge within 0.5 eV of the lowest in r²SCAN. HSE06's and rev-vdW-DF2's formation energies haven't been checked against measurements. The 4f electrons of Gd are held in the core, in the metal too, which may move all these values alike by some tenths of an eV.", "r²SCAN+rVV10": {"program": "VASP, shifted towards our DFT code", "charge": 1, "energy_eV": -3.76}, "HSE06": {"program": "our DFT code", "charge": 1, "energy_eV": -3.88, "by_charge_with_fermi_level_at_valence_band_top_eV": {"+1": -4.24}}, "rev-vdW-DF2": {"program": "VASP, shifted towards our DFT code", "charge": 1, "energy_eV": -3.34}, "agreement": {"on_the_sign": "they agree", "spread_eV": 0.54, "spread_as_percent_of_the_mean_size": 15}}, "explaining_quantities": {"about": "These are for the first supercell, and the charges that came out stable, except those whose energy is only an estimate. Each functional relaxes from the last one's structure, and stops once it's predicted to gain under 8 meV more (16 in r²SCAN, after its first step), so distances may be a few hundredths of an Å off its own minimum, or still the last one's. One k-point can split bonds that should be equal, by as much as 6% for a soft centre in a narrow gap, and so a splitting of that size doesn't show a real distortion. A guest's move off its site may be false too. Orbitals are Kohn–Sham ones at the supercell's one k-point, which misses the band edges, and count from that functional's own valence-band top with no correction for the cell's charge, so they aren't transition levels. The nearest atoms needn't all be bonded.", "host_band_edges_on_r²SCAN+rVV10's_structure_with_the_mean_potentials_aligned": {"r²SCAN+rVV10": {"valence_band_top_eV": 0.0, "conduction_band_bottom_eV": 0.57}, "HSE06": {"valence_band_top_eV": -0.12, "conduction_band_bottom_eV": 0.6}}, "host_static_permittivity_in_r²SCAN_principal_values": [215.4, 215.4, 215.4], "r²SCAN+rVV10": {"moments_and_shares": "within VASP's atomic spheres", "nearest_atoms_of_the_replaced_atom_Å": {"Se": [3.07, 3.07, 3.07, 3.07, 3.07, 3.07]}, "by_charge": {"+1": {"no_atom_moved_in_this_functional": true, "nearest_atoms_Å": {"Se": [2.9, 2.91, 2.93, 2.93, 2.93, 2.93]}, "guest_off_its_site_Å": 0.0, "largest_move_of_a_host_atom_Å": 0.17, "the_cell's_moment_μB": 0, "highest_filled_orbital": {"eV": -0.4, "percent_on_the_guest": 1}, "lowest_empty_orbital": {"eV": 0.93, "percent_on_the_guest": 0}}}}, "HSE06": {"moments_and_shares": "Hirshfeld's and Voronoi's, in our DFT code", "nearest_atoms_of_the_replaced_atom_Å": {"Se": [3.07, 3.07, 3.07, 3.07, 3.07, 3.07]}, "by_charge": {"+1": {"nearest_atoms_Å": {"Se": [2.93, 2.93, 2.94, 2.95, 2.95, 2.95]}, "guest_off_its_site_Å": 0.01, "largest_move_of_a_host_atom_Å": 0.15, "the_cell's_moment_μB": 0, "highest_filled_orbital": {"eV": -0.45, "percent_on_the_guest": 1}, "lowest_empty_orbital": {"eV": 1.11, "percent_on_the_guest": 0}}}}, "DD-RSH-CAM": {"moments_and_shares": "Hirshfeld's and Voronoi's, in our DFT code", "nearest_atoms_of_the_replaced_atom_Å": {"Se": [3.07, 3.07, 3.07, 3.07, 3.07, 3.07]}, "by_charge": {"+1": {"nearest_atoms_Å": {"Se": [2.92, 2.92, 2.94, 2.94, 2.94, 2.94]}, "guest_off_its_site_Å": 0.0, "largest_move_of_a_host_atom_Å": 0.16, "the_cell's_moment_μB": 0, "highest_filled_orbital": {"eV": -0.48, "percent_on_the_guest": 1}, "lowest_empty_orbital": {"eV": 0.93, "percent_on_the_guest": 0}}}}}, "structure": {"host": {"relaxed_in": "r²SCAN+rVV10", "relaxed_by": "our DFT code", "cell": {"a": 6.141}, "sites": [["Pb", "4a", 0, 0, 0], ["Se", "4b", 0.5, 0.5, 0.5]], "starting_structure": "a measured one from the Crystallography Open Database"}, "defect_in_r²SCAN+rVV10": {"supercell_vectors_Å": [[9.211, 0.0, -9.211], [0.0, 9.211, -9.211], [9.211, 9.211, 0.0]], "the_16_nearest_atoms_from_the_guest_by_charge_Å": {"+1": [["Se", 0.0, 2.9, 0.0], ["Se", 0.0, -2.91, 0.0], ["Se", -0.01, 0.0, 2.93], ["Se", 2.93, 0.0, -0.02], ["Se", -2.93, 0.0, 0.02], ["Se", 0.01, 0.0, -2.93], ["Pb", 0.01, -3.08, -3.07], ["Pb", -3.07, -3.08, 0.01], ["Pb", 0.0, 3.09, -3.07], ["Pb", 0.0, 3.09, 3.07], ["Pb", 3.07, 3.09, 0.0], ["Pb", -3.07, 3.09, 0.0], ["Pb", 3.08, -3.08, 0.01], ["Pb", 0.0, -3.08, 3.08], ["Pb", 3.09, 0.0, -3.08], ["Pb", -3.09, 0.0, 3.09]]}}}, "notes": {"on all the methods": ["Charges from +1 to −1 were calculated, in a supercell of 54 atoms whose images lie 13.0 Å apart. There, at one mean-value k-point, away from Γ, VASP relaxed 13 defect structures with PBEsol, and then, with r²SCAN+rVV10, the best at each charge that the defect held. A relaxation stops, often at its first step in the second functional, once it is predicted to gain under 4 meV more in the first or 8 meV in the second (16 after its first step), and that gain is counted. One that runs out of steps may have up to 50 meV left. The size correction (after Kumagai and Oba) uses a static permittivity of over 200. Of the structures in PBEsol, 4 began from random distortions, at a charge of +1. Where PBEsol left other forms near the best there, the lowest few were relaxed in r²SCAN+rVV10 too. That stage found no clearly lower state that is counted.", "The 4f electrons of Gd are held in the core, so any band edge, level or trapping that they would bring is left out. At a charge of −1 the extra electrons spread widely from each of the search's usual starting structures that settled in PBEsol, whose conduction band lies too low. So three distorted starting structures were relaxed again at a k-point where that band lies 0.86 eV higher. None gave a settled structure with those electrons localised in the gap. A DX centre isn't ruled out.", "Only the nearest neighbours are listed, so longer bonds may be left out.", "Every value leaves out spin–orbit coupling, which in r²SCAN+rVV10 narrows the host's gap by 0.54 eV (95%).", "The host was relaxed with its symmetry kept. On a coarser k-mesh that both codes took, VASP's gap with the supercell's PAW files differs from our DFT code's in HSE06 by +0.020 eV (+2.7%), and in DD-RSH-CAM by +0.061 eV (+11.4%). The conduction-band bottom is set by our DFT code's gap, so depths below it from VASP's cells would change by as much against VASP's own.", "DD-RSH-CAM's share of exact exchange comes from the electronic permittivity in r²SCAN, and wasn't made self-consistent. Fitted to the screening in the random-phase approximation on r²SCAN's bands, its inverse range is 1.19 Å⁻¹.", "Spin–orbit coupling closes the host's gap in r²SCAN, or nearly does, and may invert its bands, so that gap's change may understate how far the edges move.", "The search can still miss a lower structure. In 91 settled defects of a random sample, twelve further random starting structures at each charge that they held lowered the least energy at some Fermi level by over 0.1 eV in 11, in r²SCAN's first supercell. The median of those falls was 0.4 eV (17% of the gap), and the largest 1.9 eV. Counting unstable charges too, 27 of 424 states fell by over 0.1 eV. This record's values include no such further random structures.", "To scale any error here, 0.1 eV is 14% of this crystal's gap in HSE06. The tests and other runs of ours that the methods' notes cite mostly used earlier builds of the programs."], "on r²SCAN+rVV10": ["Aligned by the mean electrostatic potential, HSE06's valence-band top lies 0.12 eV below r²SCAN+rVV10's, and its conduction-band bottom 0.03 eV above r²SCAN+rVV10's, whose gap is 0.57 eV with the supercell's settings. Unless it is said below, a deep level stays put while those edges move, so its depth changes by that edge's shift.", "With r²SCAN+rVV10, VASP also relaxed the states that are stable or nearly so in a larger supercell, of 128 atoms whose images lie 17.4 Å apart, and corrected them likewise. That changed their energies by +0.12 eV at +1. In that cell they and the perfect crystal were last relaxed with four k-points in place of one, which by itself changed their energies by up to 0.03 eV. The results include those changes, while the structures are the first cell's. Any other charge takes the change of the nearest one that was repeated. Counting from the valence-band top, the first cell alone gave (+1/0) shallow, under 0.01 eV from the conduction-band bottom by a hydrogen-like model. A still larger cell might move the formation energy by up to as much again, either way.", "The level (+1/0) is shallow: no deeper state of its electron was found by a search that began in PBEsol, and a hydrogen-like model with a calculated band mass of 0.17 free-electron masses binds it by under 0.01 eV.", "At a charge of +1, it has 6 Se at 2.90 to 2.93 Å, where Pb had 6 Se at 3.07 Å.", "The formation energies count from the elements at 0 K, and not from a real growth, since a compound that limits that is held out so that predictions can be checked on it. So they don't tell how readily the defect forms, and may be below zero."], "on HSE06": ["Our DFT code then relaxed the perfect cell and two of the defect's structures in HSE06, on the same lattice but without dispersion forces. The perfect cell's atoms hardly moved. The valence-band top is the perfect cell's highest level, moved by HSE06's step from its k-point to the true top, and the gap of 0.7 eV is HSE06's by our DFT code.", "At each structure's end our DFT code searched for a lower electronic state, with the net spin free. The atoms were held in that search, so it can miss a state that is lower only once they have moved. For the states that count it found none more than 0.03 eV lower.", "With r²SCAN+rVV10, VASP also relaxed the states that are stable or nearly so in a larger supercell, of 128 atoms whose images lie 17.4 Å apart, and corrected them likewise. That changed their energies by +0.12 eV at +1. In that cell they and the perfect crystal were last relaxed with four k-points in place of one, which by itself changed their energies by up to 0.03 eV. HSE06 wasn't run in that cell, and its energies at those charges are given the same changes. Any other charge takes the change of the nearest one that was repeated.", "As the Fermi level rises through the gap, the defect's charge goes from +1 to 0. (+1/0) is shallow: no deeper state of its electron was found, and a hydrogen-like model with a calculated band mass of 0.17 free-electron masses binds it by under 0.01 eV. No negative state was found to be stable in the gap.", "Counting from the valence-band top, the study from r²SCAN+rVV10's energies, in the same gap, has (+1/0) shallow, under 0.01 eV from the conduction-band bottom by a hydrogen-like model.", "At a charge of +1, it has 6 Se at 2.94 Å, where Pb had 6 Se at 3.07 Å.", "In HSE06 some of the charge is in a band at a charge of 0, so that state is left out.", "The defect's own relaxation in HSE06 gained 0.00 eV at +1.", "These further numbers aren't settled. A state at a charge of 0 isn't counted, since some of the charge is in a band. If it is counted, then by HSE06's own states, at +1 and 0, (+1/0) lies 0.28 eV inside the conduction band. The energy of so spread an electron depends on the cell. At its one k-point, the perfect crystal's lowest empty level lies 0.36 eV above the conduction-band bottom, and the electron gains up to 0.08 eV by exchange with itself.", "A shallow level's depth isn't the hybrid's own, since the model takes the mass and permittivity that the study in r²SCAN used."], "on DD-RSH-CAM": ["Our DFT code then relaxed the perfect cell and two of the defect's structures in DD-RSH-CAM, on the same lattice but without dispersion forces. The perfect cell's atoms hardly moved. The valence-band top is the perfect cell's highest level, moved by DD-RSH-CAM's step from its k-point to the true top, and the gap of 0.5 eV is DD-RSH-CAM's by our DFT code. DD-RSH-CAM's share of exact exchange falls from 100% at short range to 6% at long range, which is the inverse of the crystal's electronic permittivity, and is half way between at 0.4 Å.", "At each structure's end our DFT code searched for a lower electronic state, with the net spin free. The atoms were held in that search, so it can miss a state that is lower only once they have moved. For the states that count it found none more than 0.03 eV lower.", "With r²SCAN+rVV10, VASP also relaxed the states that are stable or nearly so in a larger supercell, of 128 atoms whose images lie 17.4 Å apart, and corrected them likewise. That changed their energies by +0.12 eV at +1. In that cell they and the perfect crystal were last relaxed with four k-points in place of one, which by itself changed their energies by up to 0.03 eV. DD-RSH-CAM wasn't run in that cell, and its energies at those charges are given the same changes. Any other charge takes the change of the nearest one that was repeated.", "As the Fermi level rises through the gap, the defect's charge goes from +1 to 0. (+1/0) is shallow: no deeper state of its electron was found, and a hydrogen-like model with a calculated band mass of 0.17 free-electron masses binds it by under 0.01 eV. No negative state was found to be stable in the gap.", "Counting from the valence-band top, the study from r²SCAN+rVV10's energies, in HSE06's gap of 0.7 eV, has (+1/0) shallow, under 0.01 eV from the conduction-band bottom by a hydrogen-like model.", "At a charge of +1, it has 6 Se at 2.93 Å, where Pb had 6 Se at 3.07 Å.", "In DD-RSH-CAM some of the charge is in a band at a charge of 0, so that state is left out.", "The defect's own relaxation in DD-RSH-CAM gained 0.00 eV at +1.", "These further numbers aren't settled. A state at a charge of 0 isn't counted, since some of the charge is in a band. If it is counted, then by DD-RSH-CAM's own states, at +1 and 0, (+1/0) lies 0.27 eV inside the conduction band. The energy of so spread an electron depends on the cell. At its one k-point, the perfect crystal's lowest empty level lies 0.36 eV above the conduction-band bottom, and the electron gains up to 0.10 eV by exchange with itself.", "A shallow level's depth isn't the hybrid's own, since the model takes the mass and permittivity that the study in r²SCAN used."]}, "run_times": ["HSE06 single point, with a search for lower states, in our DFT code (54 atoms): 1,402 s on 8 vCPUs (Intel Xeon).", "HSE06 relaxation, with a search for lower states, in our DFT code, 3 runs (54 atoms): 420 to 1,570 s each on 8 vCPUs (Intel Xeon).", "HSE06 band edges of the host in our DFT code (2 atoms): 14 s on 16 vCPUs (AMD EPYC).", "DD-RSH-CAM single point, with a search for lower states, in our DFT code (54 atoms): 593 s on 8 vCPUs (AMD EPYC).", "DD-RSH-CAM relaxation, with a search for lower states, in our DFT code, 3 runs (54 atoms): 758 to 1,203 s each on 8 vCPUs (AMD EPYC, Intel Xeon).", "DD-RSH-CAM band edges of the host in our DFT code (2 atoms): 14 s on 16 vCPUs (AMD EPYC).", "HSE06 single point of a reference in our DFT code, 2 runs (1 to 2 atoms): 19 to 53 s each on 8 vCPUs (AMD EPYC, Intel Xeon).", "r²SCAN+rVV10 single point, with a search for lower states, in our DFT code, 2 runs (54 atoms): 74 to 92 s each on 8 vCPUs (AMD EPYC, Intel Xeon).", "r²SCAN+rVV10 single point of a reference in our DFT code, 2 runs (1 to 2 atoms): 3 to 6 s each on 8 vCPUs (AMD EPYC)."]}